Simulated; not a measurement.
{"formula": "NiI2", "space_group": "R-3m", "property": "relaxed structure and ground state", "method": {"name": "OFR2", "program": "VASP 6.6.1", "in_general": "The crystal is relaxed with density functional theory in VASP, a plane-wave PAW code, using OFR2, a meta-GGA functional that takes the density's Laplacian in place of the orbitals' kinetic energy, with spin. DFT starts from a learned potential's guess (PET-MAD or PET-OMat) where that lies near the starting structure, and from the starting structure too where the guess goes far. A few collinear magnetic orders are tried wherever a moment survives, and the relaxation keeps the starting symmetry unless such an order lowers it. All this is at 0 K, for perfectly ordered crystals, without zero-point energy, spin–orbit coupling, a Hubbard U or long-range dispersion forces. VASP gives the energies, forces and stresses, and our own optimiser moves the atoms and the cell, with the stress corrected for the finite cutoff. In our tests 14 of 17 magnets with up to four atoms gave a result, for 4 to 38 core-hours each, and most larger ones hadn't after three hours on 16 CPUs. Its stress missed its energy's slope by enough to move the volumes of elemental H, Mn and Fe by 4 to 5%, and its forces on Zr were noisy by up to 0.08 eV/Å. Two elements that it doesn't take here converged in it to energies that seem too low by over 0.1 eV per atom, and a compound could do the same.", "caveats": ["Spin–orbit coupling, which is left out, may narrow this gap. In our tests on 207 iodides, pooled over methods from PBE and r²SCAN to hybrids and G₀W₀, it took 0.2 eV off the gap in the median, and up to 0.5.", "In our tests this functional took one or more elements, which it isn't run on, to energies that seem too low by over 0.1 eV per atom. A compound could do the same."]}, "caution": "Some of these results are doubtful; see the notes after them.", "structure": {"cell": {"a": 3.894, "c": 19.993}, "sites": [["Ni", "3a", 0, 0, 0], ["I", "6c", 0, 0, 0.2581]], "relaxed_in": "OFR2", "starting_structure": "a calculated one from the Materials Project", "before_relaxation": {"space_group": "R-3m", "cell": {"a": 3.955, "c": 21.024}, "sites": [["Ni", "3a", 0, 0, 0], ["I", "6c", 0, 0, 0.2605]]}}, "values": {"volume_Å3_per_atom": 29.17, "density_g_per_cm3": 5.93, "formation_energy_eV_per_atom": -0.236, "band_gap_eV": 0.64, "least_direct_gap_eV": 0.9, "magnetic_order": "antiferromagnetic", "net_spin_moment_μB_per_formula_unit": 0.0, "largest_atomic_spin_moment_μB": 1.32}, "notes_on_the_results": {"notes": ["Relaxed NiI₂: space group R-3m, 3 atoms in the primitive cell, 29.17 Å³ per atom, 5.93 g/cm³", "Neighbours: Ni has 6 I at 2.71 Å [NiI₆ octahedron]. I has 3 Ni at 2.71 Å. The shortest Ni–Ni distance is 3.89 Å.", "The strongest bonds, judged by their lengths, form layers, and the shortest contact between those is I–I at 4.29 Å.", "Formation energy: −0.236 eV per atom, from ferromagnetic fcc Ni (space group Fm-3m) and solid I₂ (space group Cmce).", "Magnetism: antiferromagnetic, with no net moment. Spins are parallel out to 6.74 Å, and opposed in all of the Ni–Ni pairs at 7.03 Å and in none at 7.79 Å. The spins form alternating (001) layers, 6.7 Å apart. The moments within atomic spheres, whose radii are about 0.4 of each atom's shortest bond and so grow with it, are Ni ±1.32, I ±0.20 μB.", "This is the lowest state found from seven collinear starts. On the structure relaxed from parallel spins, rougher runs with fewer k-points give the states these energies in meV per Ni, by the share of Ni–Ni pairs that are opposed: this order (none at 3.89 Å, none at 6.74 Å and all at 7.03 Å), −12.3; 2/3 at 3.89 Å, 1/3 at 6.74 Å and 1/3 at 7.03 Å, −5.7; 2/3 at 3.89 Å, 1/3 at 6.74 Å and 2/3 at 7.03 Å, −0.5; parallel, 0. Relaxing this state failed or led to another, so its structure is not its own minimum. The list leaves out further states, from +15.6 up.", "By our own fit to the orders' energies, the couplings compete. So a non-collinear order, which this search leaves out, is likely to be lower.", "Band gap (OFR2): 0.64 eV, indirect. The least direct gap is 0.90 eV. That is in the zone of the magnetic cell, which is twice as large as the crystal's primitive cell and folds its bands. Spin–orbit coupling, which is left out, may narrow this gap. In our tests on 207 iodides, pooled over methods from PBE and r²SCAN to hybrids and G₀W₀, it took 0.2 eV off the gap in the median, and up to 0.5."]}, "run_times": {"this_calculation": ["VASP, OFR2 single point, 8 runs: from 25 s (3 atoms, 108 k-points, light settings) to 11 min (3 atoms, 256 k-points, spin-polarised) on 4 vCPUs, summing to 30 min.", "VASP, OFR2 single point, 3 runs (spin-polarised): from 3.1 min (12 atoms, 32 k-points, light settings) to 8.1 min (6 atoms, 128 k-points) on 16 vCPUs, summing to 17 min.", "The learned potential PET-OMat, finite-difference Hessian to precondition DFT's relaxation, 4 runs: from 9 s to 11 s (both of those: 3 atoms) on 4 vCPUs (AMD EPYC), summing to 40 s.", "VASP, OFR2 relaxation, with its SCF unconverged, 5 runs (spin-polarised): from 18 min (6 atoms, 100 k-points) to 45 min (3 atoms, 108 k-points) on 16 vCPUs, summing to 2.1 h.", "VASP, check of an input that wasn't run, unfinished, 3 runs: 1 to 2 s each on 16 vCPUs, summing to 5 s.", "VASP, OFR2 relaxation, 2 runs (3 atoms, 108 k-points, spin-polarised): 11 min (3 steps) and 69 min (7 steps) on 16 vCPUs.", "VASP, OFR2 single point with band energies (6 atoms, 128 k-points, bands at 132 k-points, spin-polarised): 13 min on 16 vCPUs (AMD EPYC).", "Together these used 66 vCPU-hours."]}}